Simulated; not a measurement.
{"formula": "SrGe2", "space_group": "P-3m1", "property": "Bader charges", "method": {"name": "r²SCAN, with Bader's analysis of the density", "program": "our DFT code", "known_error": "In our tests on over 100 crystals, our DFT code's and VASP's mean charges of an element differed by 0.01 e in the median, and by about 0.3 e at most, in perchlorates, where our DFT code's match a calculation with all the electrons."}, "notes": ["A Bader charge is not an oxidation state: in a salt it's usually smaller, and in an alloy it also counts how the atoms share the space.", "Our own script averages the atoms' charges, and gives any maximum of the density on a bond between two like atoms of a non-metal or metalloid to those atoms.", "Electrons between the atoms, as in an electride, count as an atom's unless the density has a maximum there.", "The remaining notes are on the crystal's structure and ground state.", "The measured crystal that matches it was made under high pressure, and may be only metastable at normal pressure."], "values": {"mean_charges_e": {"Sr": 1.36, "Ge": -0.68}, "mean_basin_volumes_Å3": {"Sr": 20.1, "Ge": 28.0}}, "structure": {"cell": {"a": 4.124, "c": 5.166}, "sites": [["Sr", "1a", 0, 0, 0], ["Ge", "2d", "1/3", "2/3", 0.4046]], "relaxed_in": "r²SCAN", "starting_structure": "a measured one from the Crystallography Open Database"}, "ground_state": {"method": "r²SCAN", "program": "our DFT code", "energy_above_hull_meV_per_atom": 0, "magnetic_order": "none"}, "run_times": {"this_property": ["Our DFT code, r²SCAN single point with Bader charges (3 atoms, 3,328 k-points): 15 s on 4 vCPUs (Intel Xeon)."]}}